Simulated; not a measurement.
{"formula": "C18H28CoF6O6", "space_group": "P-1", "property": "magnetic ordering temperature, exchange couplings and magnons", "method": {"name": "r²SCAN+rVV10 fit to collinear orders' energies, with a classical Monte Carlo", "program": "The DFT code and UppASD 6.0.2", "known_error": "On insulators in our tests, it came within a quarter of the measured ordering temperature for 8 of 17, and was mostly too high."}, "notes": ["These values belong to the calculated collinear order, which may well not be the real one, and another order would have others.", "The couplings are from the energies of collinear orders, with the relaxed crystal held. 12 runs were made, in cells of up to 118 atoms. The k-meshes have 12 points.", "The Curie–Weiss temperature is much rougher than an ordering temperature, and can have the wrong sign where couplings compete.", "A coupling's neighbours are the number of such pairs that an atom of its first site has, on average.", "With the same couplings, quantum spins S would have mean-field and Curie–Weiss temperatures (S + 1)/S times as large as these classical ones.", "The remaining notes are on the crystal's structure and ground state.", "Without a U, the gap in r²SCAN+rVV10 of a compound with moments on an open d shell can be several times too narrow.", "r²SCAN+rVV10 can choose the wrong magnetic order, or give one to a crystal that really has none."], "caution": "Some of these results are doubtful; see the notes after them.", "structure": {"cell": {"a": 5.316, "b": 8.56, "c": 11.805, "alpha": 78.79, "beta": 81.74, "gamma": 88.29}, "sites": [["Co", "1a", 0, 0, 0], ["H", "2i", 0.0578, 0.4356, 0.6697], ["H", "2i", 0.0341, 0.3104, 0.5685], ["H", "2i", 0.0881, 0.6443, 0.0465], ["H", "2i", 0.142, 0.9896, 0.6309], ["H", "2i", 0.2696, 0.4598, 0.5374], ["H", "2i", 0.2732, 0.6422, 0.9086], ["H", "2i", 0.3446, 0.9047, 0.39], ["H", "2i", 0.3649, 0.7225, 0.4887], ["H", "2i", 0.341, 0.7275, 0.23], ["H", "2i", 0.4036, 0.4057, 0.79], ["H", "2i", 0.3758, 0.557, 0.3392], ["H", "2i", 0.421, 0.6089, 0.0379], ["H", "2i", 0.4109, 0.1283, 0.5202], ["H", "2i", 0.4834, 0.8683, 0.9492], ["C", "2i", 0.0832, 0.1023, 0.2102], ["C", "2i", 0.0909, 0.0037, 0.7201], ["C", "2i", 0.1662, 0.3723, 0.607], ["C", "2i", 0.1859, 0.2319, 0.2639], ["C", "2i", 0.2023, 0.1315, 0.7567], ["C", "2i", 0.2719, 0.6741, 0.9939], ["C", "2i", 0.3575, 0.2569, 0.6655], ["C", "2i", 0.4766, 0.8164, 0.4281], ["C", "2i", 0.4787, 0.6503, 0.2745], ["O", "2i", 0.1715, 0.1513, 0.8605], ["O", "2i", 0.1783, 0.1103, 0.1037], ["O", "2i", 0.3073, 0.8414, 0.9828], ["F", "2i", 0.0751, 0.235, 0.3732], ["F", "2i", 0.1523, 0.3767, 0.1989], ["F", "2i", 0.4377, 0.2138, 0.2674]], "relaxed_in": "r²SCAN+rVV10", "starting_structure": "a measured one from the Crystallography Open Database"}, "values": {"curie_temperature_K": null, "mean_field_temperature_K": 0.59, "curie_weiss_temperature_K": 0.59, "model_keeps_the_order": true, "magnon_bandwidth_meV": 0.2, "mean_spins_with_what_they_induce_μB": {"Co": 3.0}, "chief_couplings": [{"pair": "Co–Co", "distance_Å": 5.32, "neighbours": 2, "J_meV": 0.08}]}, "ground_state": {"method": "r²SCAN+rVV10", "program": "dft", "energy_above_hull_meV_per_atom": 201, "magnetic_order": "ferromagnetic", "kind_of_order_is_decided_in_this_method": false}, "notes_on_the_results": {"notes": ["They are fitted to E = −Σ J e·e over pairs of unit vectors, so a positive J favours parallel spins. There are 3 couplings, out to 11.8 Å, which take in those of longer bonds. Of the couplings, 2 are too small to tell from none, and taken as none. The fit misses the energies by 0.01 meV per spin, where those energies span 0.16 meV per spin.", "All of one atom's couplings add up to: Co +0.15 meV.", "In the model this order is stable against every small turn, so no spiral, canting or other order lies lower.", "In a classical Monte Carlo (UppASD) it orders at 0.02 K, against 0.59 K in mean field. Its couplings of over a twentieth of the strongest join the spins only into chains. The Monte Carlo's figure then rests on what little holds the order together, and on the shape of the sample that was simulated, so it isn't given as a value. Whether and where the real crystal orders would also depend on quantum fluctuations and on the anisotropy, which is left out.", "The magnons are from linear spin-wave theory without anisotropy, and some spins twist almost freely, at least in one direction, so no stiffness is given for the long waves.", "The remaining notes are on the crystal's structure and ground state.", "Its volume ends 5% smaller than in the measured structure from which it began. The calculation leaves out thermal and zero-point expansion.", "The magnetic order is undecided, since the lowest states are too close to rank with confidence."]}, "run_times": {"this_property": ["r²SCAN+rVV10 single point, 12 runs (118 atoms, 12 k-points, spin-polarised): 16 to 45 s each on 16 vCPUs, summing to 6.3 min.", "UppASD, classical Heisenberg Monte Carlo temperature scan with the model's ground state and spin waves (1 spin and 1 coupling per cell, supercells of some thousands of spins): 25 s on 16 vCPUs (AMD EPYC).", "Together these used 1.8 vCPU-hours."]}}